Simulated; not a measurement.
{"title": "Diffusion of Sn through RhAl, by Al vacancies", "series": ["Guests in RhAl, on the Al site", "Sn in intermetallic compounds, on a host atom's site"], "method": "Plane-wave PAW DFT in our DFT code, in a neutral periodic cell of the ideal crystal, of fixed size, at 0 K, with no zero-point energy or spin–orbit coupling. The learned potential PET-OMat-S 1.0 proposed starting structures, and gives none of the values. r²SCAN relaxed them with quicker settings: a 2×2×2 k-mesh, a smearing of 0.2 eV, coarser grids, larger cores for a host's late metals, and plane waves that fade out around 390 eV. r²SCAN's energies are single points at those structures, on a 8×8×8 mesh (interpolated from a coarser one) with that cutoff at 450 eV and a search for lower electronic and magnetic states, and are extrapolated from a smearing of 0.1 eV to none. PBEsol, RPBE and optB86b-vdW gave single points on the coarse mesh, with spin only where r²SCAN has moments and with those structures stretched to each one's own lattice, and take r²SCAN's correction for the mesh.", "search": "The potential found 7 forms and tried 87 paths between them. r²SCAN then made 8 relaxations, screened the saddles that could matter by single points, and made 2 climbing-image elastic bands, from bent starts. No saddle's vibrations were calculated. The search allows one vacancy, within 5.4 Å of the guest, and at most one host atom on a wrong site, so it leaves out clusters of vacancies. This is diffusion through the perfect lattice, while in a real film grain boundaries are often much faster.", "definitions": "The migration barrier is the highest saddle of the lowest path found on which the guest can travel without end, over the defect's lowest form. The pair has to travel as a whole, so the vacancy must also get round the guest, or leave it and come back. A binding energy is positive where the two attract. The activation energies are the highest saddle over the lone guest on its site, with and without the cost of making the vacancy, and hold at low temperature while few guests are paired. But where a vacancy costs less than the binding energy, most guests on these sites are paired in equilibrium, so the one with equilibrium vacancies counts from the pair, and equals the migration barrier. Clusters aren't allowed for. A guest that prefers another sort of site has to pay that difference too. A removed host atom goes to a reservoir at either of two limits. Each is where the host meets that pure element (face-centred cubic Rh; face-centred cubic Al) or, if that comes first, where the other element's vacancies cost nothing. Each method has its own limits, which are named as in r²SCAN. These are outer bounds, which ignore antisites, the host's other compounds and any that the guest would form. A relaxation volume is by how much the defect would swell a free crystal, and directions are on the conventional cell's three axes.", "known_errors": "Against measurements, the main method's activation energies with equilibrium vacancies, taken at a pure element's chemical potential or midway between the two and not at these records' narrower limits, were 51% off on average (2.25 eV, and at worst 101% too high, for Mo in MoSi₂) for 10 cases in TiC, ZrC, NbC, NiAl, MoSi₂, TiSi₂, CoSi₂ and TiN, and 9 were too high. That misses our mark for the values. The other functionals erred alike. The cell's size and the search's limits explain a part. The rest, which wasn't tested, is probably that real samples are off stoichiometry, and diffuse by clusters of defects or along boundaries. So diffusion in a real film may be many decades faster. The barrier wasn't checked apart from the other terms. In tests, a final mesh 1.6 times as dense moved 9 barriers by 0.01 eV on average (0.4% of their size, and 0.03 eV at most), and 21 vacancies' formation energies by 0.03 eV on average (1.4% of their size, and 0.13 eV at most). Cells of twice the size moved 14 barriers by 0.09 eV on average (3.0% of their size, and 0.39 eV at most), and 12 vacancies' formation energies by 0.07 eV on average (2.3% of their size, and 0.29 eV at most). VASP in our DFT code's place moved 7 barriers by 0.01 eV on average (0.3% of their size, and 0.02 eV at most), and 4 vacancies' formation energies by 0.01 eV on average (0.3% of their size, and 0.02 eV at most). The search can miss a lower path or form. Of 53 routes that a test searched again, twice as hard and with other potentials, 4 ended with a saddle or a resting form over 0.1 eV lower, and 2 with one that much higher, by up to 23% of the barrier. Binding energies are less sure in proportion. The denser mesh moved 7 of them by 0.03 eV on average (9% of their size, and 0.06 eV at most), and the larger cells moved 10 by 0.04 eV (10%, and 0.14 eV at most).", "host": {"name": "RhAl", "structure": "CsCl type", "space_group": "Pm-3m (221)", "r²SCAN lattice constants, Å": [2.979, 2.979, 2.979], "r²SCAN bulk modulus, GPa": 213, "supercell": "108 sites, at least 12.64 Å from their images", "formation energy, eV per atom": {"r²SCAN": -1.16, "PBEsol": -1.09, "RPBE": -1.06, "optB86b-vdW": -1.07}, "r²SCAN mean Bader charges, e": {"Rh": -2.15, "Al": 2.15}, "r²SCAN chemical potentials, in eV from the pure elements'": {"Rh-rich (where Al vacancies cost nothing)": {"Rh": -0.2, "Al": -2.13}, "Al-rich (where Rh vacancies cost nothing)": {"Rh": -1.98, "Al": -0.34}}}, "values": {"migration barrier, eV": {"r²SCAN": 2.39, "PBEsol": 2.26, "RPBE": 2.01, "optB86b-vdW": 2.1}, "vacancy's formation energy, eV": {"against pure Al": {"r²SCAN": 2.13, "PBEsol": 2.22, "RPBE": 1.89, "optB86b-vdW": 2.02}, "Rh-rich (where Al vacancies cost nothing)": {"r²SCAN": 0.0, "PBEsol": 0.05, "RPBE": 0.0, "optB86b-vdW": 0.0}, "Al-rich (where Rh vacancies cost nothing)": {"r²SCAN": 1.78, "PBEsol": 1.98, "RPBE": 1.59, "optB86b-vdW": 1.73}}, "activation energy with equilibrium vacancies, eV": {"Rh-rich (where Al vacancies cost nothing)": {"r²SCAN": 2.39, "PBEsol": 2.26, "RPBE": 2.01, "optB86b-vdW": 2.1}, "Al-rich (where Rh vacancies cost nothing)": {"r²SCAN": 3.71, "PBEsol": 3.82, "RPBE": 3.2, "optB86b-vdW": 3.42}}, "binding energy of the lowest pair, eV": {"r²SCAN": 0.46, "PBEsol": 0.42, "RPBE": 0.4, "optB86b-vdW": 0.41}, "activation energy at a fixed concentration of vacancies, eV": {"r²SCAN": 1.93, "PBEsol": 1.84, "RPBE": 1.61, "optB86b-vdW": 1.69}, "r²SCAN binding energy of a pair 5.16 Å apart, partly with the quicker settings, eV": 0.11, "the path's highest hop that moves the guest": {"in which": "the guest moves 2.78 Å", "its top over the lowest pair, eV": {"r²SCAN": 2.39, "PBEsol": 2.26, "RPBE": 2.01, "optB86b-vdW": 2.1}}, "directions": "That barrier is for travel in all three dimensions.", "agreement": "r²SCAN, PBEsol, RPBE and optB86b-vdW put the migration barrier from 2.01 to 2.39 eV, a spread of 16% of r²SCAN's value."}, "rates": {"about": "Each is log₁₀ of a rate in s⁻¹, as ν exp(−E/kT) with that functional's energy. ν is 3.5 THz, the frequency in a sine-shaped well of the limiting hop's r²SCAN height, length and mass. That leaves out the entropy and the number of equivalent hops, which can add two or more decades, and an error of 0.1 eV is 0.75 decades at 400 °C.", "one pair's passages over the highest saddle": {"100 °C": {"r²SCAN": -19.7, "PBEsol": -18.0, "RPBE": -14.6, "optB86b-vdW": -15.8}, "400 °C": {"r²SCAN": -5.3, "PBEsol": -4.4, "RPBE": -2.5, "optB86b-vdW": -3.2}, "800 °C": {"r²SCAN": 1.3, "PBEsol": 1.9, "RPBE": 3.1, "optB86b-vdW": 2.7}}}, "the lowest form, in r²SCAN": {"form": "The guest is on a site of Al, 0.1 Å from its centre. Empty site: Al (2.9 Å from the guest).", "guest's nearest atoms' distances, Å": {"Rh": [2.6, 2.6, 2.6, 2.6, 2.67, 2.67, 2.67, 2.67], "Al": [3.02, 3.02, 3.02, 3.02, 3.1]}, "guest's Bader charge, e": 0.73, "guest's Bader volume, Å³": 14.4, "guest's moment, μB": 0.0, "relaxation volume, Å³": 1.6, "atoms around the guest (x y z from it, Å)": "Rh -1.54 -1.41 -1.54; Rh 1.54 -1.41 1.54; Rh -1.54 -1.41 1.54; Rh 1.54 -1.41 -1.54; Rh -1.51 1.61 -1.51; Rh 1.51 1.61 1.51; Rh 1.51 1.61 -1.51; Rh -1.51 1.61 1.51; Al 0.00 0.09 3.02; Al 0.00 0.09 -3.02; Al 3.02 0.09 0.00; Al -3.02 0.09 0.00; Al 0.00 3.10 0.00"}, "the highest saddle, in r²SCAN": {"on a hop in which": "the guest moves 2.78 Å", "guest's nearest atoms' distances, Å": {"Rh": [2.41, 2.41, 2.42, 2.42]}, "guest's Bader charge, e": 0.92, "guest's Bader volume, Å³": 16.4, "guest's moment, μB": 0.0, "relaxation volume, Å³": 8.8, "atoms around the guest (x y z from it, Å)": "Rh 1.73 0.00 -1.69; Rh -1.74 0.00 -1.68; Rh 1.70 0.00 1.72; Rh -1.71 0.00 1.71; Al -0.01 -1.47 -2.95; Al -0.01 1.47 -2.95; Al 2.98 1.48 0.02; Al 2.98 -1.48 0.02; Al -0.01 1.48 2.99; Al -0.01 -1.48 2.99; Al -2.99 -1.49 0.02; Al -2.99 1.49 0.02"}, "path": {"about": "Energies here are r²SCAN's with the quicker settings, over form A, which is the lowest with the final ones. These hops can be repeated without end, and each round advances the guest by 2.11 Å along [1 1 0] on average.", "forms": {"A": {"energy, eV": 0.0, "form": "The guest is on a site of Al, 0.1 Å from its centre. Empty site: Al (2.9 Å from the guest)."}, "B": {"energy, eV": 0.32, "form": "The guest is on a site of Al, 0.02 Å from its centre. Empty site: Al (4.2 Å from the guest)."}}, "hops": [{"from": "A", "to": "B", "in which": "an atom of Al moves 2.87 Å", "top, eV": 2.26}, {"from": "B", "to": "A", "in which": "an atom of Al moves 2.87 Å", "top, eV": 2.26}, {"from": "A", "to": "A", "in which": "the guest moves 2.78 Å", "top, eV": 2.36}]}, "run_times": ["r²SCAN relaxation of the perfect supercell, in our DFT code (108 atoms): 87 s on 16 vCPUs (AMD EPYC).", "r²SCAN single points at the full cutoff, on the fine mesh with a search for lower electronic states, and on the coarse mesh, in our DFT code, 6 runs (107 to 108 atoms): 43 to 47 s each on one H100.", "single points in PBEsol, RPBE, optB86b-vdW, in our DFT code, 4 runs (107 to 108 atoms): 9 to 17 s each on one H100.", "relaxations of a reference crystal or molecule in each functional, in our DFT code, 8 runs (1 to 4 atoms): 5 to 54 s each on 8 vCPUs (AMD EPYC).", "a search for forms and paths with the learned potential PET-OMat-S 1.0, which only proposes structures (107 atoms): 543 s on 8 vCPUs (AMD EPYC).", "a stretch of the search for the lowest path, which is many r²SCAN relaxations and elastic bands, in our DFT code (107 atoms): 41 s on one H100.", "a search for single sites' forms with the learned potential PET-OMat-S 1.0, which only proposes structures, 2 runs (107 to 108 atoms): 46 to 154 s each on 4 vCPUs (AMD EPYC, Intel Xeon).", "r²SCAN relaxations of one site, in our DFT code, 2 runs (107 to 108 atoms): 55 to 57 s each on 8 vCPUs (AMD EPYC, Intel Xeon 6975P-C)."]}